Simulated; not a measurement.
{"formula": "BaCr2S4", "space_group": "Pmmn", "property": "electric field gradients and quadrupole couplings", "method": {"name": "r²SCAN", "program": "dft", "known_error": "In our tests on 74 crystals, none a known magnet or with a U, 83 quadrupole couplings lay typically 10% from the measured ones, but small ones can be far off, and in four salts with nearly degenerate d orbitals Fe's Mössbauer splittings were mostly 1.6 to 3 times too large."}, "notes": ["The gradients are for atoms at rest. Vzz is the tensor's principal value of largest size. A coupling is the size of eQVzz/h, for the isotope's tabulated quadrupole moment Q (Stone, IAEA, INDC(NDS)-0833, 2021). A site's number counts its element's sites in the structure's order.", "The gradients are those of the magnetic state, whose order, uneven filling of the orbitals or slight distortion can give a site a gradient or an asymmetry that the structure's symmetry forbids. Where it makes a site's atoms differ, the largest is given. An NQR line leaves out the hyperfine field of that order, which would split it.", "The remaining notes are on the crystal's structure and ground state.", "r²SCAN can choose the wrong magnetic order, or give one to a crystal that really has none."], "caution": "The crystal's structure or ground state is in some doubt; see the notes after the results.", "values": {"sites": {"Ba1": {"Vzz_1e21_V_per_m2": -14.0, "asymmetry": 0.47, "isotope": "137Ba", "quadrupole_coupling_size_MHz": 79.7, "highest_NQR_line_MHz": 41.3}, "Ba2": {"Vzz_1e21_V_per_m2": -17.7, "asymmetry": 0.39, "isotope": "137Ba", "quadrupole_coupling_size_MHz": 101, "highest_NQR_line_MHz": 51.6}, "Cr1": {"Vzz_1e21_V_per_m2": 1.87, "asymmetry": 0.76, "isotope": "53Cr", "quadrupole_coupling_size_MHz": 6.79, "highest_NQR_line_MHz": 3.71}, "Cr2": {"Vzz_1e21_V_per_m2": -1.64, "asymmetry": 0.69, "isotope": "53Cr", "quadrupole_coupling_size_MHz": 5.94, "highest_NQR_line_MHz": 3.19}, "S1": {"Vzz_1e21_V_per_m2": -2.0, "asymmetry": 0.0, "Vzz_axis": "at 51° to its shortest bond (to Cr)", "isotope": "33S", "quadrupole_coupling_size_MHz": 3.35, "highest_NQR_line_MHz": 1.68}, "S2": {"Vzz_1e21_V_per_m2": -2.11, "asymmetry": 0.56, "Vzz_axis": "at 51° to its shortest bond (to Cr)", "isotope": "33S", "quadrupole_coupling_size_MHz": 3.54, "highest_NQR_line_MHz": 1.86}, "S3": {"Vzz_1e21_V_per_m2": -1.0, "asymmetry": 0.33, "Vzz_axis": "at 63° to its shortest bond (to Cr)", "isotope": "33S", "quadrupole_coupling_size_MHz": 1.68, "highest_NQR_line_MHz": 0.854}}}, "structure": {"origin_choice": 2, "cell": {"a": 7.128, "b": 14.455, "c": 6.19}, "sites": [["Ba", "2a", 0.25, 0.25, 0.1391], ["Ba", "2b", 0.25, 0.75, 0.4689], ["Cr", "4c", 0, 0, 0], ["Cr", "4e", 0.25, 0.0019, 0.4971], ["S", "4e", 0.25, 0.0891, 0.826], ["S", "4e", 0.25, 0.5875, 0.1615], ["S", "8g", 0.001, 0.5905, 0.6662]], "relaxed_in": "r²SCAN", "starting_structure": "a guess, made by putting other elements into another crystal's structure, and relaxing or resizing it with learned potentials"}, "ground_state": {"method": "r²SCAN", "program": "dft", "energy_above_hull_meV_per_atom": 0, "magnetic_order": "antiferromagnetic", "kind_of_order_is_decided_in_this_method": false}, "notes_on_the_results": {"notes": ["By Löwdin's projections, S1's p orbital along the axis of Vzz holds 1.62 electrons, and the two across it 1.58 each on average; S2's p orbital along the axis of Vzz holds 1.61 electrons, and the two across it 1.58 each on average; S3's p orbital along the axis of Vzz holds 1.60 electrons, and the two across it 1.58 each on average. These counts move charge from anions to cations, so they compare only between sites with like neighbours, and to about 0.03 electron. In our tests an imbalance of under 0.2 electron followed the gradient poorly.", "The remaining notes are on the crystal's structure and ground state.", "The magnetic order is undecided, since the lowest states are too close to rank with confidence.", "The gap depends on the order: in r²SCAN and on the same k-points, another state, with a net moment of 6.0 μB per formula unit, has a gap that is 0.25 eV narrower.", "Without a U, the gap in r²SCAN of a compound with moments on an open d shell can be several times too narrow."]}, "run_times": {"this_property": ["r²SCAN single point with electric field gradients (28 atoms, 108 k-points, spin-polarised): 64 s on 16 vCPUs (AMD EPYC).", "r²SCAN single point (28 atoms, 108 k-points, spin-polarised): 90 s on 16 vCPUs (AMD EPYC).", "Together these used 41 vCPU-minutes."]}}